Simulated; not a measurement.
{"material": "amorphous Ge₃₀Si₁₇S₃₀Te₂₃", "family": "selector and phase-change alloys", "design": {"base": "Ge", "second": "Si", "second_percent": 17, "third": "Te", "third_percent": 23, "fourth": "S", "fourth_percent": 30}, "nominal_atomic_percent": {"Ge": 30.0, "S": 30.0, "Si": 17.0, "Te": 23.0}, "method": "One cell of this glass, which learned potentials quenched from the melt and DFT then relaxed. One cell's values scatter about the glass's. The melts were cooled under a load, which was chosen to bring six trial glasses near their measured densities. So fast a quench leaves more disorder than a real glass has, and the composition may really crystallise or unmix. VASP then calculated the cells in r²SCAN+rVV10 at one k-point, without spin. A cell counts as relaxed if no force is over 0.15 eV/Å. A learned potential proposes how the ions follow a strain or a field, and directions in which it slides are pinned. That can leave one cell's modulus a fifth too high. The moduli are Voigt's averages, an upper bound. Neighbours are counted within 0.4 Å of the sum of their covalent radii but not across four-membered rings, and their means are over the atoms. The mean bond length averages each kind of bond's median. The formation energy is from the elements' crystals and molecules, whose runs had their own cutoff and k-meshes, with no correction. The electrons' responses are plain r²SCAN's. The spectrum is of independent electrons on a finer mesh, with the empty bands raised by HSE06's shift. Tauc's line is fitted where α is 100,000 to 400,000 per cm. The index is at 1550 nm, from that spectrum alone. The index leaves out the defects' absorption, below the Tauc gap or under 0.25 eV in r²SCAN. A nearly gapless cell's index can be a fifth from the others'.", "check_against_measurements": {"summary": "Against measurements on chalcogenide films and glasses, this method's mean error, and its root-mean-square error in a change, were: density 3% low and 4% (32 cases, and 1 with no value); Young's modulus 14% low and 20% (32 cases); index 7% high and 11% (18 cases); dielectric constant κ 4% high and 24% (8 cases, and 2 with no value); Tauc gap 22% low and 29% (27 cases). Over amorphous materials of all sorts, they were 1% high and 2% for 50 bond lengths, and 1% high and 13% for 53 coordination numbers. Between like materials the Tauc gap did no better than predicting no change. There were too few cases to judge dielectric constant κ. No formation energy or thermal conductivity was compared.", "properties": {"density": {"bar": "met", "least_change_taken_as_resolved": "10%"}, "Young's modulus": {"bar": "missed, with an error in a change of 20%, against a bar of 13% and 44% for predicting no change", "least_change_taken_as_resolved": "22%"}, "refractive index": {"bar": "missed, with an error in a change of 11%, against a bar of 3.5% and 22% for predicting no change", "least_change_taken_as_resolved": "13%"}, "mean bond length": {"bar": "missed, with an error in a change of 2.7% among films, against a bar of 2% and 22% for predicting no change", "least_change_taken_as_resolved": "4%"}, "mean coordination number": {"bar": "missed, with an error in a change of 13% (15% among films), against a bar of 10% and 69% for predicting no change", "least_change_taken_as_resolved": "17%"}}, "failed": {"Tauc gap, between like materials": "an error in a change of 29%, against a bar of 9% and 24% for predicting no change"}}, "atoms_in_the_cell": {"Ge": 30, "S": 30, "Si": 17, "Te": 23}, "density_g_per_cm3": 3.897, "youngs_modulus_gpa": 28.307, "mean_coordination": 2.96, "mean_bond_length_angstrom": 2.422, "formation_energy_ev_per_atom": -0.21, "refractive_index": 3.357, "tauc_gap_ev": 0.734, "bulk_modulus_gpa": 20.789, "shear_modulus_gpa": 11.118, "hse06_gap_between_levels_at_gamma_ev": 0.872, "failures": ["It gave no response to a field. Its ε∞ was very uneven or far too large, as a level in the gap can make it, and is left out."], "structure_from_the_learned_potential": {"cubic_cell_side_angstrom": 14.136, "positions_angstrom": {"Ge": [[3.871, 2.125, 7.689], [4.04, 4.56, 8.357], [13.387, 10.481, 5.278], [4.994, 0.691, 13.593], [9.69, 9.954, 3.464], [4.522, 0.597, 1.878], [0.374, 7.141, 3.213], [9.06, 1.952, 0.167], [1.347, 9.219, 6.293], [1.098, 10.994, 10.216], [2.234, 8.759, 13.573], [0.066, 4.847, 2.152], [3.96, 1.464, 10.103], [2.175, 1.603, 2.311], [7.293, 3.77, 0.703], [12.521, 6.926, 13.554], [3.37, 4.489, 12.747], [5.523, 3.086, 13.143], [10.453, 7.258, 12.032], [1.457, 8.944, 8.788], [2.579, 6.847, 12.049], [14.095, 7.012, 8.982], [0.884, 10.388, 2.555], [0.688, 5.138, 7.309], [6.84, 13.632, 12.421], [2.579, 13.705, 6.365], [10.916, 8.737, 7.067], [3.205, 11.65, 11.464], [2.777, 11.702, 3.519], [11.715, 6.705, 8.338]], "S": [[10.458, 12.896, 13.083], [3.001, 3.184, 3.848], [7.584, 0.988, 10.879], [10.938, 13.536, 9.501], [0.725, 11.705, 0.618], [5.661, 7.717, 6.624], [12.841, 8.998, 0.394], [8.08, 11.487, 9.509], [7.071, 9.883, 12.129], [12.502, 2.185, 9.241], [8.689, 6.128, 2.745], [12.514, 0.788, 0.968], [6.516, 8.451, 2.112], [9.745, 3.32, 4.668], [4.786, 11.732, 9.873], [9.131, 1.825, 7.678], [7.392, 7.854, 9.553], [6.189, 2.167, 2.555], [5.054, 5.47, 2.327], [8.171, 12.824, 1.682], [8.786, 9.556, 6.868], [13.416, 0.245, 12.088], [11.771, 0.663, 6.155], [10.546, 2.289, 12.603], [10.37, 9.279, 10.93], [8.591, 14.096, 4.762], [9.847, 9.165, 1.193], [13.536, 10.566, 11.624], [5.853, 4.139, 5.496], [8.463, 6.104, 6.519]], "Si": [[10.665, 1.365, 1.895], [12.826, 0.224, 10.069], [11.054, 1.054, 8.152], [9.822, 1.431, 5.683], [7.653, 7.872, 7.447], [11.324, 3.137, 3.205], [6.586, 11.667, 11.037], [5.001, 3.707, 3.542], [0.208, 10.07, 13.527], [8.339, 9.575, 10.441], [6.015, 2.439, 10.914], [8.673, 13.737, 13.935], [8.395, 7.698, 1.284], [6.588, 6.167, 5.467], [9.72, 13.633, 2.963], [6.657, 6.612, 3.177], [11.624, 0.566, 13.183]], "Te": [[1.34, 2.134, 7.163], [1.229, 13.777, 4.06], [2.019, 6.686, 5.42], [2.575, 8.208, 1.961], [12.306, 4.939, 6.543], [5.195, 12.412, 2.852], [2.39, 3.544, 10.452], [11.647, 5.019, 1.505], [3.448, 10.779, 5.909], [4.125, 10.508, 13.584], [0.074, 6.149, 11.455], [3.616, 7.865, 9.883], [5.033, 0.498, 6.048], [6.501, 4.361, 9.435], [13.727, 2.976, 3.974], [8.13, 6.535, 13.174], [10.454, 5.407, 10.183], [11.762, 8.354, 4.601], [1.28, 3.618, 0.007], [12.367, 10.694, 7.82], [2.826, 0.091, 12.177], [0.692, 13.266, 8.937], [11.51, 11.917, 3.142]]}}, "structure_relaxed_by_dft": {"cubic_cell_side_angstrom": 14.082, "positions_angstrom": {"Ge": [[3.903, 2.244, 7.602], [4.053, 4.699, 8.447], [13.344, 10.397, 5.149], [4.996, 0.664, 13.589], [9.654, 9.845, 3.399], [4.559, 0.533, 1.943], [0.486, 7.102, 3.194], [9.043, 1.886, 0.169], [1.257, 9.148, 6.33], [1.065, 10.883, 10.362], [2.359, 8.721, 13.564], [0.075, 4.811, 2.089], [3.951, 1.452, 10.009], [2.241, 1.609, 2.158], [7.295, 3.715, 0.763], [12.333, 6.838, 13.418], [3.34, 4.387, 12.79], [5.502, 3.07, 13.139], [10.357, 7.405, 11.87], [1.414, 8.89, 8.834], [2.648, 6.767, 12.062], [14.033, 6.94, 9.058], [0.938, 10.194, 2.655], [0.682, 5.183, 7.242], [6.818, 13.594, 12.345], [2.351, 13.905, 6.225], [10.902, 8.7, 7.02], [3.168, 11.637, 11.536], [2.742, 11.639, 3.651], [11.672, 6.662, 8.324]], "S": [[10.442, 12.772, 13.047], [2.977, 3.219, 3.719], [7.561, 1.05, 10.815], [10.883, 13.415, 9.478], [0.707, 11.58, 0.75], [5.645, 7.779, 6.477], [13.09, 8.618, 0.604], [7.918, 11.554, 9.318], [7.069, 9.931, 11.998], [12.438, 2.125, 9.242], [8.725, 6.14, 2.67], [12.474, 0.742, 1.015], [6.539, 8.437, 2.038], [9.683, 3.315, 4.68], [4.647, 11.733, 9.832], [9.069, 1.787, 7.675], [7.325, 7.913, 9.43], [6.232, 2.133, 2.574], [5.113, 5.414, 2.234], [8.096, 12.742, 1.655], [8.8, 9.581, 6.786], [13.368, 0.143, 12.056], [11.713, 0.652, 6.142], [10.558, 2.239, 12.568], [10.327, 9.382, 10.634], [8.538, 14.007, 4.767], [9.878, 9.148, 1.109], [13.421, 10.412, 11.754], [5.837, 4.152, 5.451], [8.423, 6.121, 6.471]], "Si": [[10.621, 1.319, 1.931], [12.75, 0.171, 10.053], [10.988, 1.002, 8.141], [9.765, 1.412, 5.68], [7.624, 7.917, 7.336], [11.241, 3.115, 3.205], [6.498, 11.685, 10.912], [5.004, 3.691, 3.497], [0.264, 9.927, 13.601], [8.277, 9.661, 10.252], [5.963, 2.459, 10.889], [8.662, 13.63, 13.864], [8.411, 7.696, 1.198], [6.572, 6.179, 5.388], [9.644, 13.544, 2.962], [6.69, 6.6, 3.099], [11.592, 0.504, 13.169]], "Te": [[1.313, 2.356, 7.16], [1.171, 13.757, 3.815], [2.151, 6.606, 5.432], [2.744, 8.111, 1.996], [12.267, 4.917, 6.483], [5.161, 12.28, 2.984], [2.395, 3.539, 10.426], [11.577, 4.924, 1.405], [3.174, 10.991, 6.199], [4.192, 10.548, 13.637], [0.111, 6.006, 11.507], [3.616, 7.771, 9.842], [4.898, 0.501, 5.94], [6.485, 4.501, 9.563], [13.628, 3.004, 3.999], [8.094, 6.573, 13.031], [10.369, 5.413, 10.157], [11.73, 8.247, 4.536], [1.081, 3.605, 13.943], [12.331, 10.707, 7.687], [2.815, 0.135, 12.186], [0.692, 13.123, 8.978], [11.464, 11.832, 3.1]]}}, "run_times": ["melt and quench on a learned NEP in LAMMPS, and an anneal on PET-MAD-S 1.6, 6 runs (100 atoms): 1,323 to 1,608 s each on 4 vCPUs (AMD EPYC).", "r²SCAN+rVV10 relaxation in VASP, 6 runs (100 atoms): 512 to 960 s each on 16 vCPUs (AMD EPYC, Intel Xeon).", "r²SCAN response to a field in VASP, 4 runs (100 atoms): 2,075 to 3,608 s each on 16 vCPUs (AMD EPYC, Intel Xeon).", "r²SCAN+rVV10 force constants in VASP, 4 runs (100 atoms): 386 to 826 s each on 16 vCPUs (AMD EPYC, Intel Xeon).", "r²SCAN+rVV10 elastic constants in VASP, 6 runs (100 atoms): 671 to 1,680 s each on 16 vCPUs (AMD EPYC, Intel Xeon).", "HSE06 levels in VASP, 4 runs (100 atoms): 147 to 284 s each on 16 vCPUs (AMD EPYC, Intel Xeon).", "r²SCAN optical spectrum in VASP, 4 runs (100 atoms): 436 to 946 s each on 16 vCPUs (AMD EPYC, Intel Xeon)."]}